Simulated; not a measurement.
{"formula": "RbBiGeS4", "space_group": "P2_1/c", "property": "the gap and the moments in HISS, a hybrid with two range separations", "method": {"name": "a middle-range hybrid, starting from the crystal as relaxed in r²SCAN+rVV10", "program": "dft", "run_in": "HISS", "in_general": "HISS has exact exchange only at middle range (Lucero et al., 2012). Spin–orbit coupling and zero-point motion are left out. Allowing for those, in our tests it usually beat HSE06 in main-group semiconductors above 1.5 eV (tetrahedral ones mostly within 0.3), copper and silver halides, and wide-gap ionic crystals, though there it stays too narrow. Narrower gaps were too wide, and transition-metal oxides' by up to 3 eV. The DFT code gives the levels and the moments, and our own scripts find the band edges among them.", "caveats": ["Spin–orbit coupling, which is left out, may narrow this gap. In our tests on 266 insulators with bismuth, pooled over methods from PBE and r²SCAN to hybrids and G₀W₀, it took 0.45 eV off the gap in the median, and up to 1.7.", "The authors of HISS fitted its three parameters partly to the band gaps of a small set of solids, and this crystal may have been among them."]}, "notes": ["The DFT code calculated the crystal as relaxed in r²SCAN+rVV10, with no atom moved, in HISS, which has exact exchange only at middle range, on PBE: at most 36%, where two electrons are 0.8 Å apart, and none where they meet or are far apart."], "structure": {"cell": {"a": 6.57, "b": 6.784, "c": 17.804, "beta": 108.32}, "sites": [["Rb", "4e", 0.225, 0.2505, 0.466], ["Bi", "4e", 0.2626, 0.2052, 0.2205], ["Ge", "4e", 0.2936, 0.7306, 0.8413], ["S", "4e", 0.0859, 0.7527, 0.4167], ["S", "4e", 0.0858, 0.6734, 0.7174], ["S", "4e", 0.4735, 0.5124, 0.1355], ["S", "4e", 0.5025, 0.0037, 0.1445]], "relaxed_in": "r²SCAN+rVV10", "starting_structure": "a measured one from the Crystallography Open Database"}, "values": {"band_gap_by_HISS_in_eV": 2.86, "excess_of_the_least_direct_gap_over_the_band_gap_by_HISS_in_eV": 0.17}, "notes_on_the_results": {"notes": ["Band gap (HISS): 2.86 eV, indirect, from a point near k = (0.21, 0.17, −0.46) to the zone-boundary point k = (0.5, 0, 0). The least direct gap is 3.04 eV, at the zone-boundary point k = (0.5, 0, 0). Spin–orbit coupling, which is left out, may narrow this gap. In our tests on 266 insulators with bismuth, pooled over methods from PBE and r²SCAN to hybrids and G₀W₀, it took 0.45 eV off the gap in the median, and up to 1.7. r²SCAN+rVV10's own gap is 2.11 eV, and its least direct gap is 2.21 eV. Here k is in the reciprocal axes of the conventional cell."]}, "run_times": {"this_calculation": ["HISS single point with band energies (28 atoms, 18 k-points, bands at 7 k-points): 7.6 min on 32 vCPUs (AMD EPYC)."]}}